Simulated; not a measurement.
{"film": "amorphous In–Sc oxide (In:Sc = 5:1)", "defect": "an oxygen vacancy", "series": "Oxygen vacancies in amorphous In–Sc oxide (In:Sc = 5:1), from site to site", "method": "Plane-wave PAW DFT in our DFT code, at the one k-point (¼, ¼, ¼) and at the film's own fixed lattice. r²SCAN found the structures, with the middle of a smooth cutoff at 330 eV in the searches and then at 540 eV. HSE06, DD-PBE0 and HISS are single points at those structures, at 510 eV. DD-PBE0 has 1/ε∞ = 0.246 of exact exchange, by the film's calculated ε∞, and HISS is a double range-separated hybrid. An even number of electrons was relaxed without spin, and then tested for a lower magnetic state in r²SCAN, but in the hybrids only at saddles with a narrow gap. \"HSE06, relaxed\" is no single point, but has each structure converged again in HSE06. At each charge DFT relaxed starting structures about the site, and for a full shell that stayed there a learned potential proposed more. The lowest form at the site was taken, which needn't be the lowest in the cell. Where hops were searched, it then settled, step by step, into any lower minimum that it reaches with its electrons kept, either over less than 0.2 eV or, if that minimum is no hop away, by a way no higher than its lowest hop. Values are for the settled form unless they say otherwise. A vacancy lies at that O site of the perfect film which is left over when all O are matched to those by the least movement, so it can move while trapped electrons stay on some of the same metals. An ionised one often settles at another site, and its main level then includes that move. Annealing, which wasn't done, would let an ionised one find lower sites and the glass close up further about it, and so raise its levels. Where no other start held two electrons, some moved metals or an O by 1 to 3 Å to make room for them, and how fast such a form arises is unknown. A formation energy has the Fermi level at the conduction edge, counts O from ½O₂ and H from ½H₂ at rest, and has Kumagai and Oba's correction for a charge's images. A level (q/q′) is the Fermi level at which those charges tie. Levels are counted from the same method's conduction edge in the perfect cell, with its atoms at rest, so a negative one is in the gap and a positive one in the band. That edge is at Γ, from a 2×2×2 mesh. Electrons that spread over more than a quarter of the atoms are the band's, and give no value. Atoms' shares and charges, lengths and harmonic wavenumbers are r²SCAN's. A free energy adds the ideal gas and three modes for each atom that comes or goes, and no other change in the film's vibrations or edges. To see whether the glass itself had relaxed, each full shell's form was undone, with any missing O put back in the best of up to 25 holes. A form one hop away wasn't, and may include such a gain. It's the end of one of the lowest few hops, and others may end lower. A metal counts as bonded to O and to H within 2.65 and 2.45 Å for In and 2.7 and 2.5 Å for Sc. A bond to O is broken or made if it passes that by 0.15 Å on both sides. Coordinates are in Å from the O, the vacant site, the H or the middle of two H.", "film's_making": "The film is modelled by 6 cubic and periodic cells of 150 atoms, with no surface and no hydrogen of their own. They're fully oxidised (In at +3, Sc at +3), so no cation dopes them, and they have no carriers. A learned potential cooled each from a melt, at 30 K/ps from 1,900 to 700 K, at no pressure. Its cations began mixed at random, and cells so small can't show whether they would separate. 2 more of this film's cells were dropped for beginning to crystallise. r²SCAN relaxed the cells to zero pressure, though a cube keeps a shear stress, mostly of 1 to 2 GPa, and aged them: it put a vacancy (neutral, and +2) or a proton at each O, or a hydride beside each metal atom, relaxed, undid that and relaxed again, and kept forms that were over 0.04 eV lower with no O–O or metal–metal bond. A wider search can still find lower ones. A sputtered or ALD film isn't made so, and its structure may differ.", "known_errors": "A random sample of defects was repeated, across some tens of amorphous oxides of In or Sn with various other cations. At the same structures, 34 r²SCAN levels differed in VASP by 0.03 eV, and 70 formation energies by 0.05 (root mean squares; 2 and 4% of the gap). From each method's conduction edge, 136 levels lay on average 0.53 eV higher in r²SCAN than in the RPA with G₀W₀'s edge, and 0.38 higher in HSE06 (20 and 14% of G₀W₀'s gap). DD-PBE0's and HISS's differed from the RPA's by 2 and 4% of it (root mean squares), though their gaps are 19 and 23% wider. None of those was a one-electron level, or that of a hydroxyl's own search. The following tests are of the same methods in amorphous In–Ga–Zn oxides, and not in this film. At 34 sites r²SCAN's search was repeated with twice the effort and another seed. Of their 60 forms, 49 kept their energy within 0.05 eV. Seven came out lower, by up to 0.4 eV (about 30% of r²SCAN's gap), and four higher, by up to 0.75. Forms in five compositions were relaxed again in cells eight times as large, in r²SCAN at the lower cutoff and with no new search. Some bare vacancies then gave their electrons to the band, and fell by 0.4 to 1.5 eV (30% of r²SCAN's gap or more), so the small cell can hold forms that a film wouldn't. They were all three neutral ones whose filled level lay within 0.3 eV of the conduction edge, three of 13 from there to 0.7, and seven of nine at +1 within 0.6, but none of 13 deeper forms. With electrons kept at the defect, 39 levels moved by 0.05 eV (root mean square; 4% of that gap), and 81 formation energies by 0.06, but 20 others, in which more than five atoms move over 0.5 Å, by 0.18 (15%). Where the ionised vacancy barely stays at its site, how far it settles depends on the search. ", "lab_check": "Nothing that this method gives for defects in this film has been checked against measurements. Against six measured amorphous oxides with Sn or Mg, HSE06's gaps were on average 31% too narrow, and HISS's and DD-PBE0's 12 and 15% off (root mean squares). What follows is of the same method in oxides of In, Ga and Zn alone. We found no measured thermodynamic level or formation energy of this defect in an amorphous film, so those and their trends with composition are unchecked. In crystalline ZnO, each method makes the vacancy deep, with no stable +1 charge, as is observed. Its filled level's depth there was 32% (1.0 eV) less than its absorption peak's energy in HSE06, which misses our bar of 0.8 eV, and 9 to 11% less in DD-PBE0 and HISS. With no bar set, 53 neutral vacancies' filled levels in amorphous InGaZnO₄ were compared with the mean optical depths of states in two sorts of transistor, which were put down to vacancies only by comparison with DFT. On average HSE06's were 17 and 31% too shallow, DD-PBE0's 36 and 13% too deep, and HISS's within 15%. HSE06's gap of amorphous InGaZnO₄ is 21% under measured ones, and DD-PBE0's and HISS's are 8 to 9% over.", "cell": {"atoms": "In50 Sc10 O90", "side_Å": 12.49, "film's_density_g/cm³": 6.45}, "site": "cell 1, site 82 (In4), an O that was chosen at random, apart from its cell's others", "that_O_in_the_perfect_film": {"its_metals_(and_how_many_O_each_has)": "In at 2.08 Å (5 O), In at 2.19 Å (6 O), In at 2.23 Å (6 O), In at 2.32 Å (6 O)", "Bader_charge_e": -1.29, "electron's_potential_energy_over_the_mean_at_O_eV": -0.33, "atoms_within_3.5_Å_xyz": "O 0.00 0.00 0.00; In 1.07 1.39 -1.11; In 0.32 -2.16 -0.22; In -2.22 0.25 -0.05; In -0.11 0.01 2.32; O -1.87 -2.08 -0.15; O -0.09 -2.13 2.01; O -2.17 -0.34 1.98; O -1.91 2.24 0.81; O 1.98 -0.30 2.33; O -2.31 1.32 -1.91; O 2.09 2.50 0.40; O 0.31 1.12 -3.08; O 2.60 -2.10 -0.14; O 0.80 -2.41 -2.23; O 0.32 2.06 2.73"}, "cell's_gap_eV": {"r²SCAN": 1.65, "HSE06": 2.55, "DD-PBE0": 3.21, "HISS": 3.41, "HSE06, relaxed": 2.61}, "calculated_static_permittivity_in_the_correction": 18.0, "charges": [{"charge": "+2", "starting_structures": "30, of which 7 went to another place or bonding", "film's_change": {"furthest_move": "O by 1.32 Å", "move_over_0.5_Å": "4 O and 3 In", "bonds_broken": "6 In–O", "bonds_made": "5 In–O"}, "atoms_within_3.5_Å_xyz": "In 1.31 1.07 -1.15; O 2.06 -0.98 -0.41; In 0.17 -2.30 -0.31; In -0.24 0.02 2.54; O -0.11 -2.03 1.86; O -1.61 2.14 0.77; O -1.90 -2.11 -0.16; O 0.36 0.57 -2.89; O 1.90 2.24 0.45; O -2.23 -0.32 1.96; O 1.88 -0.22 2.39; In -3.09 0.68 0.25; O -2.35 1.18 -1.80; O 0.70 -2.41 -2.28; O 0.14 3.01 -1.57", "formation_energy_eV": {"r²SCAN": 3.99, "HSE06": 4.03, "DD-PBE0": 4.63, "HISS": 5.02, "HSE06, relaxed": 4.11}, "of_which_the_images'_correction_in_r²SCAN_eV": 0.25, "a_lower_form_one_hop_away": {"hop": "the vacancy moves", "barrier_in_r²SCAN_eV": 0.69, "formation_energy_eV": {"r²SCAN": 2.73, "HSE06": 2.73, "DD-PBE0": 3.34, "HISS": 3.72, "HSE06, relaxed": 2.8}}}, {"charge": "+1", "starting_structures": "3, of which 1 gave electrons to the conduction band", "trapped_electrons": {"of_the_highest_filled_level": "In with 4 O has 31% (and gains 0.49 e), In with 5 O has 8% (and gains 0.15 e)", "closest_of_those_metals": "In–In at 3.67 Å, against 3.74 in the perfect film"}, "film's_change": {"furthest_move": "In by 0.33 Å"}, "trapped_electrons'_Kohn–Sham_level_eV": {"r²SCAN": -0.75, "HSE06": -1.21, "DD-PBE0": -1.85, "HISS": -1.74, "HSE06, relaxed": -1.12}, "formation_energy_eV": {"r²SCAN": 4.34, "HSE06": 4.27, "DD-PBE0": 4.58, "HISS": 5.0, "HSE06, relaxed": 4.29}, "of_which_the_images'_correction_in_r²SCAN_eV": 0.08}, {"charge": "0", "starting_structures": "35", "trapped_electrons": {"of_the_highest_filled_level": "In with 4 O has 27% (and gains 0.79 e), In with 5 O has 12% (and gains 0.32 e)", "closest_of_those_metals": "In–In at 3.26 Å, against 3.74 in the perfect film"}, "film's_change": {"furthest_move": "In by 0.29 Å"}, "atoms_within_3.5_Å_xyz": "In 0.98 1.13 -1.01; In 0.40 -1.98 -0.25; In -2.42 0.30 0.01; In -0.15 0.01 2.53; O -1.84 -1.90 -0.17; O -0.09 -2.04 1.96; O -2.16 -0.30 2.00; O -1.88 2.23 0.80; O 1.94 -0.30 2.34; O 2.06 2.43 0.41; O -2.35 1.28 -1.89; O 0.28 1.11 -3.12; O 2.68 -2.11 -0.16; O 0.02 3.14 -1.39; O 0.82 -2.50 -2.24; O 0.30 2.06 2.76", "trapped_electrons'_Kohn–Sham_level_eV": {"r²SCAN": -0.73, "HSE06": -1.2, "DD-PBE0": -1.83, "HISS": -1.65, "HSE06, relaxed": -1.24}, "formation_energy_eV": {"r²SCAN": 4.04, "HSE06": 3.79, "DD-PBE0": 3.8, "HISS": 4.25, "HSE06, relaxed": 3.79}, "a_lower_form_one_hop_away": {"hop": "the vacancy moves", "barrier_in_r²SCAN_eV": 1.28, "formation_energy_eV": {"r²SCAN": 3.22, "HSE06": 2.91, "DD-PBE0": 2.92, "HISS": 3.29, "HSE06, relaxed": 2.9}}}], "level_(+2/0)_from_the_conduction_edge_eV": {"r²SCAN": 0.03, "HSE06": -0.12, "DD-PBE0": -0.41, "HISS": -0.38, "HSE06, relaxed": -0.16}, "that_level_with_the_lower_forms_one_hop_away_eV": {"r²SCAN": 0.24, "HSE06": 0.09, "DD-PBE0": -0.21, "HISS": -0.21, "HSE06, relaxed": 0.05}, "stable_charge_at_the_conduction_edge,_before_any_hop": {"r²SCAN": "+2", "HSE06": "0", "DD-PBE0": "0", "HISS": "0", "HSE06, relaxed": "0"}, "those_methods_agree_on_it": false, "levels_with_every_charge_at_the_chosen_site_eV": {"(+2/+1)": {"r²SCAN": 0.35, "HSE06": 0.24, "DD-PBE0": -0.05, "HISS": -0.01, "HSE06, relaxed": 0.17}, "(+1/0)": {"r²SCAN": -0.3, "HSE06": -0.48, "DD-PBE0": -0.78, "HISS": -0.75, "HSE06, relaxed": -0.5}}, "correlation_energy_U_there,_the_second_electron's_level_less_the_first's_eV": {"r²SCAN": -0.65, "HSE06": -0.72, "DD-PBE0": -0.73, "HISS": -0.74, "HSE06, relaxed": -0.67}, "notes": ["In HSE06 and relaxed HSE06, the other charge is the stable one after that hop."], "note_on_the_runs": "A run of rough relaxations has up to four, with the time of all and the steps of the longest.", "run_times": ["rough r²SCAN relaxations of a search, in our DFT code, 29 runs (149 to 150 atoms): 57 to 1,643 s each on 4 vCPUs (AMD EPYC, AMD EPYC 9755, Intel Xeon).", "relaxations with a learned potential, and not DFT, 2 runs (149 atoms): 6 to 7 s each on one shared H100.", "r²SCAN relaxation and single point, in our DFT code, 4 runs (149 to 150 atoms): 445 to 688 s each on 8 vCPUs (Intel Xeon).", "single points in HSE06, DD-PBE0, HISS, with the search for lower states, in our DFT code, 3 runs (149 atoms): 40 to 132 s each on one H100.", "HSE06 relaxation and single point, in our DFT code, 3 runs (149 atoms): 19 to 54 s each on one H100.", "the molecule O₂ in each method, in our DFT code (2 atoms): 246 s on 8 vCPUs (AMD EPYC).", "r²SCAN force constants by finite differences, in our DFT code (150 atoms): 216 s on 8 vCPUs (AMD EPYC).", "single points in HSE06, DD-PBE0, HISS, with the search for lower states, in our DFT code (150 atoms): 1,077 s on 16 vCPUs (Intel Xeon).", "HSE06 relaxation and single point, in our DFT code (150 atoms): 350 s on 16 vCPUs (AMD EPYC).", "single points in r²SCAN, HSE06, DD-PBE0, HISS, with the search for lower states, in our DFT code (150 atoms): 2,241 s on 32 vCPUs (AMD EPYC).", "single points in HSE06, with the search for lower states, in our DFT code (150 atoms): 34 s on one H100."]}